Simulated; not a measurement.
{"formula": "LaYW2C3", "space_group": "Cm", "property": "relaxed structure and formation energy", "method": {"name": "r²SCAN", "program": "dft", "known_error": "On alloys and other crystals with few anions or none in our tests, it missed measured formation enthalpies by 0.05 eV per atom and volumes by 1.5% on average. Its competing phases and elements may have used any of our builds. Put on one zero, their energies agreed within 0.13 meV per atom in nine of ten, but about one magnetic run in fifty ended in another state."}, "notes": ["A learned potential took the relaxation's first steps, and DFT finished it. No distortion of lower symmetry was looked for, except any that an order of spins or orbitals brings, so the crystal may be unstable against one.", "The values with spin–orbit coupling rest on a further run, with no atom moved. All the others leave it out.", "The hull is built from a list of measured and predicted phases of these elements, in the same method. Most of those were relaxed by a learned potential and then loosely by DFT, which in a few left the potential's cell as it was.", "In our tests the cohesive energies of 22 transition metals missed by 0.4 eV per atom on average, and a compound carries its elements' errors in proportion.", "The states at the Fermi level are averaged over about 0.1 eV.", "A label such as W1 counts that element's sites, in the structure's order.", "Our list of phases has no other structure of this formula, so none was compared."], "values": {"formation_energy_eV_per_atom": -0.301, "energy_above_hull_meV_per_atom": 44, "cohesive_energy_eV_per_atom": 6.99, "band_gap_eV": 0.0, "states_at_fermi_level_per_eV_per_atom": 0.25, "unenhanced_sommerfeld_coefficient_mJ_per_K2_per_mol_of_atoms": 0.58, "density_g_per_cm3": 9.54, "volume_Å3_per_atom": 15.71, "magnetic_order": "none", "formation_energy_with_spin_orbit_eV_per_atom": -0.292, "band_gap_with_spin_orbit_eV": 0.0, "states_at_fermi_level_with_spin_orbit_per_eV_per_atom": 0.25, "dimensions_of_bonding": 3, "is_polar": true, "nearest_neighbours_Å": {"W–C": 2.04, "Y–C": 2.45, "La–C": 2.59}, "neighbours": {"La": "5 C (1 at 2.59, 2 at 2.68 and 2 at 2.73 Å), 7 W at 3.29 to 3.60 Å, 2 La at 3.38 Å and 3 Y (1 at 3.50 and 2 at 3.65 Å)", "Y": "5 C (1 at 2.45, 2 at 2.57 and 2 at 2.62 Å), 7 W at 3.21 to 3.66 Å, 2 Y at 3.38 Å and 3 La (1 at 3.50 and 2 at 3.65 Å)", "W1": "4 C (1 at 2.04, 2 at 2.11 and 1 at 2.15 Å), 4 W (2 at 2.87 and 2 at 3.38 Å), 3 Y (1 at 3.26 and 2 at 3.48 Å) and 4 La (2 at 3.31 and 2 at 3.60 Å)", "W2": "4 C (1 at 2.07, 2 at 2.08 and 1 at 2.17 Å), 4 W (2 at 2.87 and 2 at 3.38 Å), 2 Y at 3.21 Å and 3 La (1 at 3.29 and 2 at 3.40 Å)", "C1": "3 W (2 at 2.08 and 1 at 2.15 Å), 1 Y at 2.45 Å and 2 La at 2.68 Å", "C2": "2 W at 2.04 and 2.07 Å (175° apart), 2 Y at 2.57 Å and 2 La at 2.73 Å", "C3": "3 W (2 at 2.11 and 1 at 2.17 Å), 1 La at 2.59 Å and 2 Y at 2.62 Å"}, "lowest_mixture_of_other_formulas": [{"formula": "La2W2C3", "space_group": "P2_1/c", "share_of_atoms": 0.5, "formation_energy_eV_per_atom": -0.262, "structure_is_by_analogy": true}, {"formula": "Y2W2C3", "space_group": "C2/m", "share_of_atoms": 0.5, "formation_energy_eV_per_atom": -0.426, "structure_is_from": "OQMD"}], "energy_above_that_mixture_meV_per_atom": 44}, "structure": {"cell": {"a": 12.2, "b": 3.381, "c": 5.889, "beta": 115.15}, "sites": [["La", "2a", 0, 0, 0], ["Y", "2a", 0.2146, 0, 0.6259], ["W", "2a", 0.4436, 0, 0.4787], ["W", "2a", 0.7605, 0, 0.1225], ["C", "2a", 0.3486, 0, 0.0762], ["C", "2a", 0.6057, 0, 0.7885], ["C", "2a", 0.8526, 0, 0.5283]], "relaxed_in": "r²SCAN", "before_relaxation": {"source": "a calculated one from the Open Quantum Materials Database", "space_group": "Cm", "cell": {"a": 12.195, "b": 3.387, "c": 5.887, "beta": 114.73}, "sites": [["La", "2a", 0, 0, 0], ["Y", "2a", 0.2156, 0, 0.6286], ["W", "2a", 0.4444, 0, 0.4797], ["W", "2a", 0.7607, 0, 0.1247], ["C", "2a", 0.3502, 0, 0.0766], ["C", "2a", 0.606, 0, 0.7907], ["C", "2a", 0.8529, 0, 0.5315]]}}, "notes_on_the_results": {"notes": ["Through its 5 C, La shares edges with 2 La, 3 Y and 3 W, and corners with 2 Y and 7 W. Through its 5 C, Y shares edges with 3 La, 2 Y and 3 W, and corners with 2 La and 7 W. Through its 4 C, W1 shares edges with 2 La, 1 Y and 2 W, and corners with 2 La, 5 Y and 3 W (W–C–W 106 to 175°). Through its 4 C, W2 shares edges with 1 La, 2 Y and 2 W, and corners with 5 La, 2 Y and 3 W (W–C–W 109 to 175°).", "The formation energy is relative to double hcp La, hcp Y (ferromagnetic in r²SCAN, unlike the real metal; the moments lower that metal by about 40 meV per Y atom), bcc W and graphite.", "No lower state came from starting with parallel spins.", "Its electrons could fill whole bands, but these overlap the next by at least 0.94 eV."]}, "run_times": {"relaxation_and_ground_state": ["The learned potential PET-MAD, first guess at the structure, which DFT may not use (7 atoms): 13 s on 4 vCPUs (Intel Xeon).", "r²SCAN single point, 4 runs (7 atoms): from 12 s (288 k-points, light settings) to 20 s (288 k-points, spin-polarised, light settings) on 4 vCPUs (AMD EPYC), summing to 67 s.", "r²SCAN single point (7 atoms, 972 k-points): 13 s on 16 vCPUs (AMD EPYC).", "r²SCAN relaxation (7 atoms, 384 k-points, 6 steps): 9 s on 16 vCPUs (AMD EPYC).", "r²SCAN single point with band energies (7 atoms, 432 k-points, bands at 516 k-points): 13 s on 16 vCPUs (AMD EPYC).", "r²SCAN single point with density of states (7 atoms, 225 k-points, 1,800-point k-mesh for the density of states): 8 s on 16 vCPUs (AMD EPYC).", "r²SCAN+SOC single point with density of states (7 atoms, 225 k-points, 1,800-point k-mesh for the density of states): 25 s on 16 vCPUs (AMD EPYC).", "Together these used 23 vCPU-minutes."]}}